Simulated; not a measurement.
{"formula": "NaCd4SbP2", "space_group": "R-3m", "property": "refractive index and optical absorption", "method": {"name": "r²SCAN+rVV10 by independent particles, moved to HSE06's gap, without excitons, local fields, phonons or spin–orbit coupling", "program": "dft"}, "caution": "Some of these results are doubtful; see the notes after them.", "structure": {"cell": {"a": 4.433, "c": 34.28}, "sites": [["Na", "3a", 0, 0, 0], ["Cd", "6c", 0, 0, 0.2062], ["Cd", "6c", 0, 0, 0.3962], ["Sb", "3b", 0, 0, 0.5], ["P", "6c", 0, 0, 0.2816]], "relaxed_in": "r²SCAN+rVV10", "starting_structure": "a calculated one, made by putting other elements into a structure from the Materials Project or the Crystallography Open Database and relaxing it with the learned potential PET-OMat"}, "values": {"refractive_index_at_589_nm": null, "onset_of_direct_absorption_at_1_per_μm_eV": null}, "ground_state": {"method": "r²SCAN+rVV10", "program": "dft", "energy_above_hull_meV_per_atom": 12, "magnetic_order": "none"}, "notes_on_the_results": {"notes": ["The unshifted direct gap is under 0.15 eV. The dipoles grow as one over that gap, and a shift doesn't shrink them, so the absorption near the edge can be far too high. So none of the figures in these notes is given as a value.", "Optical spectrum by independent particles, in the DFT code with r²SCAN+rVV10, without excitons, local fields, phonons or spin–orbit coupling. Every transition is moved up by 0.21 eV, which makes the least direct gap 0.26 eV, as in HSE06. That is also its band gap.", "The transition across r²SCAN+rVV10's least direct gap, at Γ, is allowed: its Kane energy 2|p|²/m is 1.65 eV, as a mean over polarisations (2.5 across c and 0.00 along c). That is summed over the 2 transitions within about 0.03 eV of the lowest.", "Averaged over polarisations, absorption reaches 1 per μm (10⁴ cm⁻¹) at 0.28 eV, which is 0.02 eV above the band gap of 0.26 eV, and 10 per μm at 1.58 eV. At 589 nm (2.10 eV) it is 37 per μm.", "Some polarisation reaches 1 per μm at 0.26 eV, but from 0.55 to 1.31 eV none does, and only at 1.38 eV do they all. So no spread is given. By axis, it is first reached at 0.26 eV across c and 1.32 eV along c. In between, the strongest absorption falls back to 0.64 per μm, at 1.24 eV.", "Up to 7 eV, the mean ε₂, smoothed by 0.1 eV, has peaks of 14 at 2.1 eV, 17 at 3.1 eV and 16 at 4.3 eV.", "With the ions held, the mean permittivity is 14.31 in the static limit, for a long-wave index of 3.78 and a birefringence of 0.505. At 589 nm the mean refractive index is 4.13 (4.12 across c and 4.33 along c), with a birefringence of 0.203. That photon's energy lies above the direct gap, so the index there is the real part of a complex one, and can change fast with the wavelength. The mean index doesn't rise from 656 nm to 486, where it is 4.55 and 3.82, so it has no Abbe number.", "Sunlight (AM1.5G) offers 69.0 mA/cm² above the band gap of 0.26 eV, of which a film 500 nm thick on a mirror, with no reflection at its front, absorbs 49.8. With only the radiative loss of a perfect absorber with that gap, the film's efficiency would be 2.2%.", "The shift exceeds the gap that it corrects, so the strength of the absorption near the edge is uncertain. If p, d or f levels of Sb form a band edge, spin–orbit coupling mixes them, which can shrink the spread between polarisations.", "The remaining notes are on the crystal's structure and ground state.", "In r²SCAN+rVV10, a gap as narrow as this crystal's is often half the real one, or less."], "on_the_method": {"known_error": "Our tests don't cover a spectrum that fails its checks."}}, "run_times": {"this_property": ["HSE06 single point with band energies, 3 runs (8 atoms, 100 k-points, bands at 3 k-points): 18 to 60 s each on 16 vCPUs, summing to 2.2 min.", "r²SCAN+rVV10 single point with independent-particle optics (8 atoms, 392 k-points, 94 bands, k·p interpolation between the k-points): 95 s on 4 vCPUs (Intel Xeon).", "r²SCAN+rVV10 single point with independent-particle optics (8 atoms, 392 k-points, 1 k-point for the optics, 11 empty bands): 38 s on 4 vCPUs (Intel Xeon).", "Together these used 45 vCPU-minutes."]}}